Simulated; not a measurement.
{"formula": "Ba4PtTi2O10", "space_group": "Cmce", "property": "surface energy and band edges", "of": {"face": "(0 1 0)", "termination": "BaO, with Ti at 1.75 Å beneath it as cut"}, "method": {"name": "r²SCAN on a slab, with HSE06 for the band edges that are marked so", "program": "dft", "known_error": "In our tests on ten faces, ionisation energies were on average 0.4 eV off in HSE06 and 0.8 in r²SCAN, and up to 1.1 and 1.7 too low (MgO), and seven faces' affinities 0.3 and 0.4 eV off on average, and up to 0.9 and 1.2; the surface energy is untested."}, "notes": ["The cut isn't flat, but goes round some atoms.", "The slab is bare and stoichiometric. A learned potential (PET-OMat) chose its cut and starting positions, from which r²SCAN relaxed it, with its middle held. A reconstruction may have been missed.", "The remaining notes are on the crystal's structure and ground state.", "In our tests on compounds of Rh, Ir, Pd, Pt or Au with oxygen or a halogen, the gap in r²SCAN was typically 30 to 50% narrower than HSE06's, which may itself be too wide.", "With spin–orbit coupling a gap in r²SCAN is usually too narrow, so it needn't be nearer the real one than the gap without."], "caution": "The crystal's structure or ground state is in some doubt; see the notes after the results.", "values": {"surface_energy_J_per_m2": 0.78, "ionisation_energy_eV": 3.31, "electron_affinity_eV": 0.88, "ionisation_energy_hse06_eV": 4.11, "electron_affinity_hse06_eV": 0.41, "gap_at_face_eV": 2.43, "tensile_surface_stress_averaged_over_directions_N_per_m": 1.1, "outer_atoms_move_out_from_slab_middle_A": {"Ba": -0.21, "O": -0.04}}, "structure": {"cell": {"a": 5.786, "b": 13.403, "c": 13.134}, "sites": [["Ba", "8f", 0, 0.0306, 0.3593], ["Ba", "8f", 0, 0.2346, 0.1049], ["Pt", "4a", 0, 0, 0], ["Ti", "8f", 0, 0.1368, 0.8444], ["O", "8e", 0.25, 0.3767, 0.25], ["O", "8f", 0, 0.0352, 0.151], ["O", "8f", 0, 0.2302, 0.351], ["O", "16g", 0.2251, 0.1095, 0.9615]], "relaxed_in": "r²SCAN", "starting_structure": "a calculated one from the Materials Project", "slab": {"atoms": 102, "thickness_A": 20.1, "surface_cell": {"a": 5.79, "b": 13.13, "gamma": 90.0}}}, "ground_state": {"method": "r²SCAN", "program": "dft", "energy_above_hull_meV_per_atom": 0, "magnetic_order": "none"}, "notes_on_the_results": {"notes": ["The cut breaks 21.1 Ba–O (2.68 to 2.84 Å) bonds per nm², besides 5.3 Ba–O (3.37 Å) contacts, for the two new faces together.", "The values leave out spin–orbit coupling, which takes the crystal's gap from 2.43 to 2.32 eV, and can move both band edges.", "The remaining notes are on the crystal's structure and ground state.", "The ground state's band edges weren't searched for again with spin–orbit coupling, so its gap with that may be too wide."]}, "run_times": {"this_property": ["The learned potential PET-OMat, first guess at the structure, which DFT may not use (34 atoms): 13 s on 4 vCPUs (AMD EPYC).", "The learned potential PET-OMat, screening and relaxations of candidate slabs, 5 runs: from 10 s (at most 128 atoms) to 8.8 min (at most 128 atoms, 10 faces) on 16 vCPUs (AMD EPYC), summing to 15 min.", "r²SCAN relaxation in a fixed cell, 6 runs (cell with vacuum): from 26 s (34 atoms, 9 k-points, 7 steps) to 4.3 min (204 atoms, 4 k-points, 7 steps) on 16 vCPUs (AMD EPYC), summing to 9.2 min.", "r²SCAN single point, 7 runs: from 21 s (34 atoms, 36 k-points) to 2.7 min (204 atoms, 4 k-points, cell with vacuum) on 16 vCPUs (AMD EPYC), summing to 6.8 min.", "r²SCAN single point, 5 runs: from 30 s (34 atoms, 24 k-points) to 54 s (34 atoms, 12 k-points, cell with vacuum) on 4 vCPUs (AMD EPYC), summing to 3.2 min.", "r²SCAN single point with band energies, 3 runs (cell with vacuum): from 1.7 min (102 atoms, 8 k-points, bands at 18 k-points) to 6.9 min (204 atoms, 4 k-points, bands at 14 k-points) on 16 vCPUs (AMD EPYC), summing to 10 min.", "r²SCAN single point with band energies (34 atoms, 24 k-points, bands at 1 k-point): 27 s on 4 vCPUs (AMD EPYC).", "HSE06 single point with band energies (34 atoms, 24 k-points, bands at 1 k-point): 38 s on 32 vCPUs (AMD EPYC).", "HSE06 single point, 3 runs (cell with vacuum): from 46 s (34 atoms, 6 k-points) to 97 s (136 atoms, 1 k-point) on 16 vCPUs (AMD EPYC), summing to 3.2 min.", "Together these used 13 vCPU-hours.", "These runs were for 3 cuts of its faces together."]}}